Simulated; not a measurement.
{"formula": "CaMg2MoN4", "space_group": "Pmn2_1", "property": "orbital make-up of the electronic states", "method": {"name": "r²SCAN, with Löwdin's projections of the states", "program": "our DFT code", "known_error": "In our tests on 61 crystals, our DFT code and VASP agreed within 0.05 eV on a centre and 1 point on a share nine times in ten, but another choice of orbitals often changes a share by 10 to 60% of itself, and typically moves a centre by 0.1 eV, or by 0.3 for an early metal's d and 0.7 for a metal's p."}, "notes": ["Our DFT code projects the states on free atoms' orbitals, made orthogonal by Löwdin's method, and our own script averages over energy, so counts and shares are approximate.", "A shell's centre is the mean energy of the middle 80% of its filled states, over all its element's atoms, and its marks are the means around their 10% and 90% points. Its count includes its share of the bonds, so a formally empty shell has one too.", "What a shell has below the lowest energy that is counted, as in the 2s bands of N, O and F, is left out, so its count can be short.", "Energies are from the valence-band top, and states are counted down to −12 eV. A shell may have gaps between its marks, so its centre is a mean and needn't be a level. Weight in a distant band can pull a mark far out, and the centre too.", "The shares of the highest filled and the lowest empty state are means over any states that are degenerate with them. Those within 0.3 eV can differ, since a flatter band nearby can outweigh that state.", "The rest of the states lies in shells that aren't named, such as most elements' outer s, or in no orbital, as between the atoms. Most metals' empty p shells aren't projected on, so their neighbours' counts and shares take in part of that weight.", "The empty d shell of Ca is projected on for the shares, and not for the counts.", "The d shell of Ca is wide enough to take in part of the neighbours' states, so its weight in the filled states can be too high.", "The remaining notes are on the crystal's structure and ground state.", "The gap in r²SCAN is typically 20 to 30% too narrow, by our tests."], "values": {"filled_shells": {"Mo 4d": {"electrons_per_atom": 3.8, "centre_eV": -3.26, "lower_mark_eV": -4.1, "upper_mark_eV": -2.1}, "N 2p": {"electrons_per_atom": 4.5, "centre_eV": -1.71, "lower_mark_eV": -3.7, "upper_mark_eV": -0.3}}, "shares_within_0.3_eV_of_the_valence_band_top_percent": {"N 2p": 93, "Ca 3d": 3, "Mo 4d": 1, "the rest": 4}, "shares_within_0.3_eV_of_the_conduction_band_bottom_percent": {"Mo 4d": 51, "N 2p": 24, "Ca 3d": 8, "the rest": 17}, "shares_of_the_highest_filled_state_percent": {"N 2p": 95, "Ca 3d": 3, "the rest": 2}, "shares_of_the_lowest_empty_state_percent": {"Mo 4d": 53, "N 2p": 20, "Ca 3d": 8, "the rest": 19}}, "structure": {"cell": {"a": 7.186, "b": 5.843, "c": 5.317}, "sites": [["Ca", "2a", 0, 0.1676, 0], ["Mg", "4b", 0.2464, 0.3306, 0.4831], ["Mo", "2a", 0, 0.8128, 0.4731], ["N", "2a", 0, 0.1317, 0.5379], ["N", "2a", 0, 0.7837, 0.1267], ["N", "4b", 0.2117, 0.6689, 0.5936]], "relaxed_in": "r²SCAN", "starting_structure": "a calculated one from the Alexandria database"}, "ground_state": {"method": "r²SCAN", "program": "our DFT code", "energy_above_hull_meV_per_atom": 1, "magnetic_order": "none"}, "run_times": {"this_property": ["Our DFT code, r²SCAN single point with density of states, 2 runs (16 atoms, 100 k-points, 880-point k-mesh for the density of states): 41 to 44 s each on 16 vCPUs (AMD EPYC).", "Of these, the runs added for the analysis of the shells (methods run: r²SCAN) used 11 vCPU-minutes.", "Of these, the runs added for the analysis of the band edges (methods run: r²SCAN) used 12 vCPU-minutes.", "A calculation may also rest on runs that weren't added for it."]}}